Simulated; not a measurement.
{"formula": "SrZn2N2", "space_group": "P-3m1", "property": "lattice thermal conductivity", "of": {"temperature_K": 600}, "method": {"name": "the phonons' Boltzmann equation with three-phonon, four-phonon and isotope scattering, and wave-like tunnelling between branches, on forces from r²SCAN", "program": "The DFT code, phono3py 4.13 and FourPhonon 1.3, with our own scripts for the force constants", "known_error": "In our test of r²SCAN near 300 K on 7 crystals with such strongly damped phonons, it was typically a factor of 1.4 from the measured value, and mostly too low."}, "notes": ["The crystal is taken as perfectly ordered, and any mixing of its elements on one kind of site, as in a solid solution, would usually lower the conductivity, and greatly if their masses differ widely.", "The conductivity is a mean over directions, for the perfect lattice as it is at 0 K, whether or not that survives to this temperature.", "The force constants were fitted to the forces in 114 randomly displaced supercells, with Born charges found by perturbation theory with r²SCAN.", "The strongest bonds set the cubic forces' share, which says little of a loosely held atom.", "The carriers' medians are weighted by the heat that each mode carries, and that of the free path needn't be the product of the other two. These medians follow whichever modes still carry the heat, so more scattering can raise them.", "Branches are counted from the lowest at each wavevector.", "The phonons' mesh has 2,601 wavevectors, and a listed mode's share of the heat is that of all its equivalent wavevectors together. The modes nearest Γ also stand for the longer waves that the mesh misses, so their shares, and those of the lowest frequencies, depend on the mesh.", "Tunnelling between branches is in the conductivity, and is left out of the shares of the heat and of the medians.", "Wavevectors q are in the reciprocal axes of the conventional cell."], "caution": "Some of these results are doubtful; see the notes after them.", "structure": {"cell": {"a": 3.528, "c": 6.224}, "sites": [["Sr", "1a", 0, 0, 0], ["Zn", "2d", "1/3", "2/3", 0.3714], ["N", "2d", "1/3", "2/3", 0.7232]], "relaxed_in": "r²SCAN", "starting_structure": "a calculated one from the Materials Project"}, "values": {"conductivity_W_per_m_K": 4.0, "conductivity_by_axis_W_per_m_K": {"a": 3.9, "b": 3.9, "c": 4.2}, "isotopically_pure_conductivity_W_per_m_K": 4.1, "conductivity_in_100_nm_grains_W_per_m_K": 3.3, "conductivity_by_axis_within_one_100_nm_grain_W_per_m_K": {"a": 3.2, "b": 3.2, "c": 3.5}, "frequency_below_which_heat_is_carried_in_100_nm_grains_cm-1": {"50%": 104, "90%": 186}, "percent_of_heat_by_the_lowest_three_branches_in_100_nm_grains": 58, "lattice_thermal_diffusivity_mm2_per_s": 1.4, "isochoric_heat_capacity_MJ_per_m3_K": 2.96, "heat_carriers": {"median_free_path_nm": 13, "median_speed_km_per_s": 3.2, "median_lifetime_ps": 3.3, "percent_of_heat_capacity_that_carries_half_the_heat": 1.3}, "frequency_below_which_heat_is_carried_cm-1": {"50%": 85, "90%": 178}, "percent_of_heat_by_frequency_cm-1": {"0 to 25": 7, "25 to 50": 18, "50 to 75": 16, "75 to 100": 15, "100 to 125": 12, "125 to 150": 11, "150 to 175": 11, "175 to 200": 5, "200 to 225": 2, "over 225": 4}, "percent_of_heat_by_branch": {"1": 15, "2": 23, "3": 26, "4": 8, "5": 13, "6": 4, "7 to 15": 9}, "modes_that_carry_the_most_heat": [{"branch": 3, "at": "q = (1/17, 0, 0)", "equivalent_wavevectors": 6, "frequency_cm-1": 39, "speed_km_per_s": 6.0, "lifetime_ps": 22, "percent_of_heat": 5.6}, {"branch": 1, "at": "q = (1/17, 0, 0)", "equivalent_wavevectors": 6, "frequency_cm-1": 23, "speed_km_per_s": 3.5, "lifetime_ps": 33, "percent_of_heat": 3.0}, {"branch": 3, "at": "q = (0, 1/17, 1/9)", "equivalent_wavevectors": 6, "frequency_cm-1": 55, "speed_km_per_s": 6.2, "lifetime_ps": 12, "percent_of_heat": 2.7}, {"branch": 3, "at": "q = (0, 0, 1/9)", "equivalent_wavevectors": 2, "frequency_cm-1": 37, "speed_km_per_s": 6.1, "lifetime_ps": 25, "percent_of_heat": 2.3}, {"branch": 2, "at": "q = (1/17, 0, 0)", "equivalent_wavevectors": 6, "frequency_cm-1": 24, "speed_km_per_s": 3.7, "lifetime_ps": 21, "percent_of_heat": 2.1}, {"branch": 3, "at": "q = (1/17, 1/17, 1/9)", "equivalent_wavevectors": 12, "frequency_cm-1": 76, "speed_km_per_s": 5.8, "lifetime_ps": 5.6, "percent_of_heat": 1.9}, {"branch": 2, "at": "q = (1/17, 0, 1/9)", "equivalent_wavevectors": 6, "frequency_cm-1": 34, "speed_km_per_s": 3.7, "lifetime_ps": 20, "percent_of_heat": 1.7}, {"branch": 3, "at": "q = (1/17, 0, 1/9)", "equivalent_wavevectors": 6, "frequency_cm-1": 53, "speed_km_per_s": 5.9, "lifetime_ps": 7.4, "percent_of_heat": 1.6}], "heat_capacity_weighted_anharmonic_linewidth_percent_of_frequency": 7.6, "cubic_forces_at_classical_thermal_displacements_percent_of_harmonic": 28, "four_phonon_percent_of_heat_carrying_phonons_scattering": 14, "tunnelling_percent_of_conductivity": 9}, "ground_state": {"method": "r²SCAN", "program": "dft", "energy_above_hull_meV_per_atom": 0, "magnetic_order": "none"}, "notes_on_the_results": {"notes": ["The conductivity would be 15% higher without four-phonon scattering, and 1% lower in the relaxation-time approximation.", "Our own correction for the longest sound waves, which phono3py's mesh samples poorly, gives 9% of the conductivity.", "The grains' walls are taken to scatter every phonon. The conductivity in grains includes 0.36 W/(m K) of tunnelling, which was calculated again with the walls' scattering added to the modes' widths. The values by axis within one grain include tunnelling.", "Tunnelling isn't calculated again for the mean values without four-phonon scattering and with one isotope of each element, but is held at 0.36 W/(m K).", "By the fitted force constants, the lowest optical mode at Γ is 129 cm⁻¹, moving the atoms mostly perpendicular to c, with 63% of its kinetic energy on Sr and 36% on Zn; and the lowest mode of the waves that double the cell, at A, is 86 cm⁻¹, moving the atoms mostly perpendicular to c, with 91% of its kinetic energy on Zn. A mode can be low because its atoms are heavy, so these shares needn't show which atom is held most loosely.", "At 600 K its phonons are strongly damped. Heat then also shifts their frequencies, which is left out, and can change the value by a third or more.", "A separate calculation of its harmonic spectrum, by frozen waves, found no imaginary mode at its own wavevectors.", "The remaining notes are on the crystal's structure and ground state.", "Learned potentials relaxed some other structures of this formula and put them higher, and DFT didn't calculate them, so one may still be lower.", "At its size, the gap in r²SCAN is typically 20 to 40% too narrow, by our tests, and can be under half the real one."]}, "run_times": {"this_property": ["Drawing of randomly displaced supercells: 1 s on 4 vCPUs (AMD EPYC).", "r²SCAN single point, 116 runs: from 6 s (20 atoms, 20 k-points) to 66 s (30 atoms, 18 k-points) on 4 vCPUs, summing to 32 min.", "r²SCAN single point, 2 runs (30 atoms, 48 k-points): 14 to 17 s each on 16 vCPUs (AMD EPYC).", "r²SCAN DFPT permittivity and Born charges with their ground state (5 atoms, 375 k-points, 1,029-point k-mesh for the density and further k-points of its own for the field's response): 49 s on 4 vCPUs (Intel Xeon 6975P-C).", "phono3py and FourPhonon, phonon Boltzmann transport with three-phonon scattering and randomly sampled four-phonon processes, after a fit of force constants to given forces (5 atoms, 2,601 three-phonon q-points): 3.2 min on 16 vCPUs (AMD EPYC).", "Together these used 3.2 vCPU-hours."]}}